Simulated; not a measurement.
{"formula": "EuC6", "space_group": "P6_3/mmc", "property": "magnetic moments under pressure", "method": {"name": "r²SCAN, from cells of slightly less and more volume with the shape and atoms relaxed, at 0 K", "program": "dft", "known_error": "In our tests of r²SCAN on three strongly magnetic metals, the net moment's fall with pressure was within 12% of the measured one in two of them, but three times too small in YFe₂, and in 29 crystals whose d ln m/d ln V was 1 or more, another meta-GGA found no magnetic order in half, and typically differed by a factor of two in the rest."}, "notes": ["The remaining notes are on the crystal's structure and ground state.", "r²SCAN puts Eu's filled 4f levels too high, which narrows the gap of a compound of divalent Eu or closes it, and its volume can be 5% too small.", "r²SCAN can choose the wrong magnetic order in a metal."], "structure": {"cell": {"a": 4.316, "c": 9.551}, "sites": [["Eu", "2c", "1/3", "2/3", 0.25], ["C", "12i", 0.3335, 0, 0]], "relaxed_in": "r²SCAN", "starting_structure": "a calculated one from the Materials Project"}, "values": {"log_moment_slope_with_log_volume": 0.27, "hydrostatic_bulk_modulus_GPa": 110}, "ground_state": {"method": "r²SCAN", "program": "dft", "energy_above_hull_meV_per_atom": 0, "magnetic_order": "antiferromagnetic"}, "notes_on_the_results": {"notes": ["With 2% less and more volume (steps of 0.02 in ln V), and the shape and atoms relaxed, in the same magnetic order, the pressure changes by +2.43 and −1.99 GPa, which is a bulk modulus of 110 GPa. Each 1% of volume changes a by 0.09% and c by 0.81%.", "The integral of the spin density's size, which is 1.05 μB per atom, changes by −0.52% when squeezed and by +0.55% when stretched, so d ln m/d ln V is 0.27."]}, "run_times": {"this_property": ["r²SCAN relaxation in a fixed cell, 5 runs (28 atoms, 288 k-points, spin-polarised): from 19 s (1 step) to 28 s (3 steps) on 16 vCPUs (AMD EPYC), summing to 2.0 min."]}}